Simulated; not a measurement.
{"formula": "CoIr3", "space_group": "Pmm2", "property": "Mössbauer parameters", "of": {"nucleus": "193Ir"}, "method": {"name": "r²SCAN", "program": "dft", "known_error": "These runs use the DFT code's usual PAW data, as the ground state did."}, "notes": ["The hyperfine field rests on the calculated magnetic order, leaves out its orbital and dipolar parts, which can be as large, and isn't given as a value. It has hardly been tested at this nucleus, and may be several times off.", "Spin–orbit coupling is left out, which can move the gradients at and beside Ir. In our tests it moved some heavy elements' by next to nothing, and Bi's in Bi₂Se₃ by over half.", "The gradients are those of the magnetic state, whose order, uneven filling of the orbitals or slight distortion can give a site a gradient or an asymmetry that the structure's symmetry forbids.", "The remaining notes are on the crystal's structure and ground state.", "r²SCAN puts the magnetic metals Cr, Fe and Co too low in energy beside many of their compounds, so one that has been made can seem unstable, most of all where that element is among its competing phases.", "r²SCAN can give a metal moments that are too large, or that the real one lacks, and can choose the wrong order."], "caution": "Some of these results are doubtful; see the notes after them.", "structure": {"cell": {"a": 2.701, "b": 4.31, "c": 4.673}, "sites": [["Co", "1a", 0, 0, 0], ["Ir", "1b", 0, 0.5, 0.3283], ["Ir", "1c", 0.5, 0, 0.499], ["Ir", "1d", 0.5, 0.5, 0.8353]], "relaxed_in": "r²SCAN", "starting_structure": "a calculated one from the Alexandria database"}, "values": {"sites": {"Ir1": {"isomer_shift_mm_per_s": 0.42, "quadrupole_splitting_mm_per_s": -0.57, "Vzz_1e21_V_per_m2": -3.45, "asymmetry": 0.68, "Vzz_axis": "along c", "contact_hyperfine_field_T": null}, "Ir2": {"isomer_shift_mm_per_s": 0.25, "quadrupole_splitting_mm_per_s": 0.06, "Vzz_1e21_V_per_m2": 0.36, "asymmetry": 0.08, "Vzz_axis": "along b", "contact_hyperfine_field_T": null}, "Ir3": {"isomer_shift_mm_per_s": 0.26, "quadrupole_splitting_mm_per_s": -0.45, "Vzz_1e21_V_per_m2": -2.86, "asymmetry": 0.24, "Vzz_axis": "along a (towards a neighbouring Ir)", "contact_hyperfine_field_T": null}}, "mean_isomer_shift_mm_per_s": 0.31}, "ground_state": {"method": "r²SCAN", "program": "dft", "energy_above_hull_meV_per_atom": 32, "magnetic_order": "ferromagnetic"}, "notes_on_the_results": {"notes": ["The parameters are for atoms at rest. Velocities are for the γ ray of 73 keV. The splitting has the sign of eQVzz, for the ground level's tabulated quadrupole moment Q of +751 mb (Stone, IAEA, INDC(NDS)-0833, 2021). A site's number counts its element's sites in the structure's order.", "At Ir1 the calculation gives a contact hyperfine field of −13.4 T, counted as positive along the crystal's net spin moment.", "At Ir2, a coarser mesh of k-points changes the quadrupole splitting by 0.01 mm/s.", "At Ir2 the calculation gives a contact hyperfine field of −43.5 T, counted as positive along the crystal's net spin moment.", "At Ir3 the calculation gives a contact hyperfine field of −33.4 T, counted as positive along the crystal's net spin moment.", "By Löwdin's projections in the DFT code, Ir1's d orbitals hold 7.87 electrons, and dxy + dx²−y² − (dxz + dyz)/2 − dz² is −0.05, with z along the axis of Vzz; Ir2's d orbitals hold 7.92 electrons, and dxy + dx²−y² − (dxz + dyz)/2 − dz² is +0.18, with z along the axis of Vzz; Ir3's d orbitals hold 7.94 electrons, and dxy + dx²−y² − (dxz + dyz)/2 − dz² is +0.01, with z along the axis of Vzz. These counts move charge from anions to cations, so they compare only between sites with like neighbours, and to about 0.03 electron. A positive imbalance makes Vzz more positive, but uneven p orbitals, which aren't counted, often outweigh it.", "The isomer shift is against Ir metal, from the density at the nucleus by a straight line that is fitted to the measured shifts of 7 sites. So few sites make the known error itself unsure, and five of them are complex ions, which we calculated in salts of our own choice.", "The remaining notes are on the crystal's structure and ground state.", "Another structure of this formula, one built by analogy with a form of NiIr₃, in space group I4/mmm, lies 30 meV per atom below the crystal."]}, "run_times": {"this_property": ["r²SCAN single point with electric field gradients (4 atoms, 17,748 k-points, spin-polarised): 1.9 min on 16 vCPUs (Intel Xeon).", "r²SCAN single point with electric field gradients on a coarser k-mesh as a check (4 atoms, 7,280 k-points, spin-polarised): 94 s on 16 vCPUs (Intel Xeon).", "r²SCAN single point (4 atoms, 4,056 k-points, spin-polarised): 60 s on 16 vCPUs (AMD EPYC).", "Together these used 72 vCPU-minutes."]}}